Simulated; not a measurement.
{"formula": "MnZn2", "space_group": "P6/mmm", "property": "electric field gradients and quadrupole couplings", "method": {"name": "r²SCAN", "program": "dft", "known_error": "In our tests on 74 crystals, none a known magnet or with a U, 83 quadrupole couplings lay typically 10% from the measured ones, but small ones can be far off, and in four salts with nearly degenerate d orbitals Fe's Mössbauer splittings were mostly 1.6 to 3 times too large."}, "notes": ["The gradients are for atoms at rest. Vzz is the tensor's principal value of largest size. A coupling is the size of eQVzz/h, for the isotope's tabulated quadrupole moment Q (Stone, IAEA, INDC(NDS)-0833, 2021).", "The gradients are those of the magnetic state, whose order, uneven filling of the orbitals or slight distortion can give a site a gradient or an asymmetry that the structure's symmetry forbids. Where it makes a site's atoms differ, the largest is given. An NQR line leaves out the hyperfine field of that order, which would split it.", "The remaining notes are on the crystal's structure and ground state.", "A non-collinear magnetic order, of which none was calculated, may be lower.", "r²SCAN can give a metal moments that are too large, or that the real one lacks, and can choose the wrong order.", "r²SCAN's large moments on Mn made several metals' volumes over 5% too large in our tests."], "caution": "Some of these results are doubtful; see the notes after them.", "structure": {"cell": {"a": 4.235, "c": 2.771}, "sites": [["Mn", "1a", 0, 0, 0], ["Zn", "2d", "1/3", "2/3", 0.5]], "relaxed_in": "r²SCAN", "starting_structure": "a calculated one from the Alexandria database"}, "values": {"sites": {"Mn": {"Vzz_1e21_V_per_m2": -3.01, "asymmetry": 0.12, "Vzz_axis": "along c (towards a neighbouring Mn)", "isotope": "55Mn", "quadrupole_coupling_size_MHz": 24.1, "highest_NQR_line_MHz": 7.19}, "Zn": {"Vzz_1e21_V_per_m2": 5.05, "asymmetry": 0.12, "isotope": "67Zn", "quadrupole_coupling_size_MHz": 14.9, "highest_NQR_line_MHz": 4.45}}}, "ground_state": {"method": "r²SCAN", "program": "dft", "energy_above_hull_meV_per_atom": 0, "magnetic_order": "antiferromagnetic"}, "notes_on_the_results": {"notes": ["By Löwdin's projections, Mn's d orbitals hold 5.73 electrons, and dxy + dx²−y² − (dxz + dyz)/2 − dz² is −0.06, with z along the axis of Vzz. These counts move charge from anions to cations, so they compare only between sites with like neighbours, and to about 0.03 electron. A positive imbalance makes Vzz more positive, but uneven p orbitals, which aren't counted, often outweigh it.", "At Zn, a coarser mesh of k-points may change the gradient by up to a quarter, or by 0.04 × 10²¹ V/m² where it is small.", "The remaining notes are on the crystal's structure and ground state.", "In its magnetic order, a distortion strains the crystal by up to 0.3%, which is averaged out in the structure that is given."]}, "run_times": {"this_property": ["r²SCAN single point with electric field gradients, 2 runs (6 atoms, spin-polarised): 20 s (2,112 k-points) and 36 s (4,368 k-points) on 16 vCPUs (Intel Xeon).", "r²SCAN single point (6 atoms, 1,040 k-points, spin-polarised): 46 s on 4 vCPUs (Intel Xeon).", "Together these used 18 vCPU-minutes."]}}